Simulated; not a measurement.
{"formula": "Tl2SnGeBr6", "space_group": "P2_1/c", "property": "electric field gradients and quadrupole couplings", "method": {"name": "r²SCAN+rVV10", "program": "dft", "known_error": "In our tests on 74 crystals, 83 quadrupole couplings of various elements lay typically 10% from the measured ones, and within 25% four times in five, though small ones can be far off."}, "notes": ["The gradients are for atoms at rest. Vzz is the tensor's principal value of largest size. A coupling is the size of eQVzz/h, for the isotope's tabulated quadrupole moment Q (Stone, IAEA, INDC(NDS)-0833, 2021). A site's number counts its element's sites in the structure's order.", "Spin–orbit coupling is left out, which can move the gradients at and beside Tl and Sn. In our tests it moved some heavy elements' by next to nothing, and Bi's in Bi₂Se₃ by over half.", "We haven't compared a gradient at Tl with measurement, so the known error doesn't cover it.", "The remaining notes are on the crystal's structure and ground state.", "Without spin–orbit coupling, the gap in r²SCAN+rVV10 of a halide of Tl or Pb is typically about 10% too narrow.", "With spin–orbit coupling a gap in r²SCAN+rVV10 is usually too narrow, so it needn't be nearer the real one than the gap without."], "values": {"sites": {"Tl": {"Vzz_1e21_V_per_m2": -3.74, "asymmetry": 0.11}, "Sn": {"Vzz_1e21_V_per_m2": 1.01, "asymmetry": 0.3}, "Ge": {"Vzz_1e21_V_per_m2": 0.3, "asymmetry": 0.74, "isotope": "73Ge", "quadrupole_coupling_size_MHz": 1.43, "highest_NQR_line_MHz": 0.228}, "Br1": {"Vzz_1e21_V_per_m2": 20.9, "asymmetry": 0.4, "Vzz_axis": "at 14° to its shortest bond (to Ge)", "isotope": "79Br", "quadrupole_coupling_size_MHz": 156, "highest_NQR_line_MHz": 80.1}, "Br2": {"Vzz_1e21_V_per_m2": 20.9, "asymmetry": 0.15, "Vzz_axis": "at 22° to its shortest bond (to Ge)", "isotope": "79Br", "quadrupole_coupling_size_MHz": 156, "highest_NQR_line_MHz": 78.1}, "Br3": {"Vzz_1e21_V_per_m2": 21.3, "asymmetry": 0.09, "Vzz_axis": "towards a neighbouring Ge", "isotope": "79Br", "quadrupole_coupling_size_MHz": 159, "highest_NQR_line_MHz": 79.7}}}, "structure": {"cell": {"a": 7.223, "b": 8.115, "c": 13.132, "beta": 123.39}, "sites": [["Tl", "4e", 0.2947, 0.0939, 0.7517], ["Sn", "2a", 0, 0, 0], ["Ge", "2d", 0.5, 0, 0.5], ["Br", "4e", 0.1509, 0.0201, 0.2571], ["Br", "4e", 0.2271, 0.6801, 0.0482], ["Br", "4e", 0.3833, 0.1967, 0.0495]], "relaxed_in": "r²SCAN+rVV10", "starting_structure": "a calculated one from the Alexandria database"}, "ground_state": {"method": "r²SCAN+rVV10", "program": "dft", "energy_above_hull_meV_per_atom": 26, "magnetic_order": "none"}, "notes_on_the_results": {"notes": ["By Löwdin's projections, Br1's p orbital along the axis of Vzz holds 1.63 electrons, and the two across it 1.84 each on average; Br2's p orbital along the axis of Vzz holds 1.64 electrons, and the two across it 1.85 each on average; Br3's p orbital along the axis of Vzz holds 1.63 electrons, and the two across it 1.85 each on average. These counts move charge from anions to cations, so they compare only between sites with like neighbours, and to about 0.03 electron. In our tests such counts followed large changes of a gradient, but not always those of about 10%."]}, "run_times": {"this_property": ["r²SCAN+rVV10 single point with electric field gradients (20 atoms, 72 k-points): 17 s on 16 vCPUs (Intel Xeon).", "r²SCAN+rVV10 single point (20 atoms, 72 k-points): 45 s on 16 vCPUs (Intel Xeon).", "Together these used 17 vCPU-minutes."]}}